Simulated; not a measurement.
{"subject": "A step of wet etching: the Ge–Si bond of Ge(OH)₂F–SiH₃, attacked in water by HF₂⁻, with 3 further water molecules", "context": "The cluster is a free molecule that stands for one site of SiGe, with no lattice to hold it. The etchant is met in buffered and dilute HF. Clusters and etchants are crossed systematically, so this needn't be a workable etch, and one step's rate isn't a film's etch rate.", "cluster_smiles": "[OH][Ge:1]([OH])([F])[SiH3:2]", "etchant_smiles": "[F-:3].F", "numbered_atoms": "1 is the centre, 2 leaves it, and 3 or an atom like it attacks. Protons on N, O, S and halogens are free to move, so the names are of the starting forms.", "total_charge": -1, "method": {"search": "A learned potential (OrbMol-v2), with a correction for the solvent that we fitted to DFT, searched at random for the complexes, intermediates and saddles, with protons passing directly or by way of the other molecules. It kept only paths on which the named etchant breaks the named bond, though a water may bind the centre too, and which leave the cluster's other bonds whole. So an attack by another of the molecules, on another bond or on a capping group may be faster. Most of that search ran on a quicker network that we taught to copy the potential, which then refined the lowest. All structures are closed shells, so no path by way of radicals, or of the solid's own electrons and holes, was searched.", "structures_and_vibrations": "B3LYP-D4 in PySCF, in a C-PCM continuum of water with SMD's radii (but at least 2 Å for metals), then converged the lowest candidates, followed each saddle downhill to both its ends by relaxations in short steps, and gave the vibrations, by differences of its forces. Its basis is def2-SVP on H to F, and def2-TZVP on heavier atoms without the main groups' f functions, with diffuse functions on N, chalcogens and halogens. Every structure, vibration and energy here is from DFT or beyond. ", "energies": "Final energies are single points by PySCF, in the def2-TZVPD basis with density fitting, in SMD's continuum of water at 25 °C, with SMD18's radii for Br and I and at least 2 Å for each metal. Elements past Kr have def2's scalar-relativistic core potentials, and there is no other relativity, no spin–orbit coupling and no counterpoise correction. The second continuum is C-PCM, with 1.2 times the van der Waals radii (1.32 Å for H, and at least 2.4 Å for metals) and no surface tensions. The values in a vacuum are on the same structures. There most ions with two or more negative charges don't bind their last electrons, which only the basis holds in. CCSD(T) is a composite estimate of its basis limit in a vacuum, with ωB97M-V's solvation energy added: Hartree–Fock in quadruple zeta, MP2's correlation extrapolated from triple and quadruple zeta (both by PySCF), and Psi4's DLPNO-CCSD(T) less its local MP2 in triple zeta, with its normal cut-offs, but for a tight one on pairs and looser ones on triples. The bases are jun-cc-pV(n+d)Z for H, B to F and Al to Cl, cc-pwCVnZ for the d block, and aug-cc-pwCVnZ less its highest diffuse shell for the heavier p block, with core potentials from Cu on. The d block's outer cores and the heavier p block's d shells are correlated, and other cores are frozen. On 14 small reactions of ours, the local approximation was 0.014 eV (0.6% of their mean size) from canonical CCSD(T) on average, and at most 0.04 eV (3%), and bound every complex a little too weakly.", "charges_and_bond_orders": "Charges, Wiberg's bond orders (both in intrinsic atomic orbitals) and frontier levels are ωB97M-V's in SMD. Atoms are numbered by their lines in that point's own structure, and angles are in degrees.", "free_energies": "A free energy adds to each method's energy the zero-point and thermal terms of a rigid rotor and harmonic oscillator, with Grimme's free-rotor entropy for soft modes, at 1 mol/L. Each state is the lowest arrangement that was found for it, with no symmetry number or entropy of conformers, so values are for one bond. Changes of conformer and of hydrogen bonds, the moves of protons away from an intermediate's centre or within the reactants' and products' complexes, and a metal's uptake of water are all taken to be fast.", "barriers_and_rates": "The barrier is the largest rise in free energy along the path, from the separate reactants, their complex, or any intermediate that is reached before that rise's top. B3LYP-D4, with estimated thermal terms, judges which minima off the path are so reached. But where such a minimum seemed deep enough to raise the barrier, and its way in lay within about 30 kJ/mol of that top, ωB97M-V at 25 °C settles it for all methods. Every method's barrier is along the path that is lowest by ωB97M-V, which needn't be its own lowest. Rates are Eyring's, with no tunnelling or recrossing. The continuum is that of pure water at 25 °C at every temperature, which is a rough stand-in for a hot or concentrated bath, and its own entropy is counted in the energy. Bringing molecules together costs a gas's entropy here, so a barrier from the separate reactants probably grows too fast with temperature, by roughly 15 kJ/mol in 100 K, and these rates give no reliable activation energy."}, "known_errors": "These calculations missed their check against measurements, in every method. On 31 measured rates of molecules in water, ωB97M-V's barriers are 13 kJ/mol (17%) off on average, which is over a hundredfold in rate. It orders 49 of 53 clearly different pairs of molecules' rates rightly, but its differences are about as far off as the measured ones are large. Against 19 etch rates of Si, Ge and their compounds, each taken as one site's barrier, it's 27 kJ/mol (30%) off, and orders only 16 of 21 clear pairs rightly, so it doesn't predict selectivities. Its 22 activation energies are 30 kJ/mol (51%) too low on average. No molecule tested an oxidation, fluoride's attack on Si, or any bond of Si or Ge but Si–O, and nothing tested HfO₂, ZrO₂, a low-k film or any III–V compound but AlN. For bonds of Ge, ωB97M-V rightly makes SiGe slower than Si in TMAH, but with a barrier 40 kJ/mol (46%) too high. That of Ge in H₂O₂ is 57 (83%) too high, which wrongly makes it slower than Si there, though it really etches far faster. In our own tests, three new searches in place of the one, with an earlier and less thorough way of following them up, moved 102 barriers by 4 kJ/mol (6%) on average, 13 of them by over 10, and by at most 26. Converging and vibrating the structures again in a triple-zeta basis on every atom moved 21 smaller cases' barriers by 1.2 kJ/mol (1.4%) on average, and by at most 4. The forces leave out the grid's response. Adding it, on a finer grid, moved 34 structures' free energies by 0.3 kJ/mol on average (0.4% of a typical barrier), and by at most 3.", "separate_reactants": {"about": "The zero of every level is the cluster alone at 1 mol/L, and the etchant together with its waters at 1 mol/L, each in the continuum. The etchant's waters are arranged as in a further search, for forms with fewer hydrogen bonds, whose softer vibrations lower the free energy. ", "cluster": {"centre": "Ge2", "centre's_charge": 1.39, "centre's_neighbours": [{"atoms": "Ge2–Si5", "group": "SiH₃, which leaves", "length_ang": 2.399, "bond_order": 0.9, "charge": 0.44}, {"atoms": "Ge2–O1", "group": "OH", "length_ang": 1.786, "bond_order": 0.79, "charge": -0.87, "hydrogen_bonds_accepted": 0, "angle_from_the_leaving_atom": 120}, {"atoms": "Ge2–O3", "group": "OH", "length_ang": 1.786, "bond_order": 0.79, "charge": -0.87, "hydrogen_bonds_accepted": 0, "angle_from_the_leaving_atom": 120}, {"atoms": "Ge2–F4", "group": "F", "length_ang": 1.798, "bond_order": 0.58, "charge": -0.6, "hydrogen_bonds_accepted": 0, "angle_from_the_leaving_atom": 108}], "highest_filled_eV": -10.649, "lowest_empty_eV": 0.698}, "etchant_with_its_waters": {"molecules": "HF₂⁻ + 3 H₂O", "highest_filled_eV": -11.33, "imaginary_modes_counted_as_real_per_cm": ["52i"]}}, "mechanism": "associative: the centre takes a new group, and the bond breaks afterwards", "lowest_path_found": [{"point": "the reactants' complex", "molecules": "GeSiH₅O₂F + HF₂⁻ + 3 H₂O", "free_energy_at_25_C_kJ_per_mol": {"ωB97M-V": 25.7, "PBE0-D3(BJ)": 25.1, "r²SCAN-D4": 16.0, "LC-ωPBE-D3(BJ)": 32.3, "ωB97M-V in C-PCM": 16.1}, "energy_without_thermal_terms_by_ωB97M-V_kJ_per_mol": -52.4, "centre": "Ge2", "centre's_charge": 1.37, "centre's_neighbours": [{"atoms": "Ge2–Si5", "group": "SiH₃, which leaves", "length_ang": 2.393, "bond_order": 0.9, "charge": 0.44}, {"atoms": "Ge2–O1", "group": "OH", "length_ang": 1.784, "bond_order": 0.8, "charge": -0.89, "hydrogen_bonds_accepted": 0, "angle_from_the_leaving_atom": 121}, {"atoms": "Ge2–O3", "group": "OH", "length_ang": 1.791, "bond_order": 0.77, "charge": -0.86, "hydrogen_bonds_accepted": 1, "angle_from_the_leaving_atom": 120}, {"atoms": "Ge2–F4", "group": "F", "length_ang": 1.805, "bond_order": 0.57, "charge": -0.61, "hydrogen_bonds_accepted": 0, "angle_from_the_leaving_atom": 107}]}, {"point": "saddle 1", "what": "Between the two ends of its descents, Ge2–F6 forms and H16 moves from O10 to F7.", "unstable_mode_per_cm": "39i", "that_mode_mostly_changes": ["Ge2–F6"], "free_energy_at_25_C_kJ_per_mol": {"ωB97M-V": 37.4, "PBE0-D3(BJ)": 31.9, "r²SCAN-D4": 21.4, "LC-ωPBE-D3(BJ)": 39.0, "ωB97M-V in C-PCM": 30.6}, "energy_without_thermal_terms_by_ωB97M-V_kJ_per_mol": -39.9, "centre": "Ge2", "centre's_charge": 1.38, "centre's_neighbours": [{"atoms": "Ge2–Si5", "group": "SiH₃, which leaves", "length_ang": 2.392, "bond_order": 0.9, "charge": 0.42}, {"atoms": "Ge2–O1", "group": "OH", "length_ang": 1.784, "bond_order": 0.79, "charge": -0.91, "hydrogen_bonds_accepted": 0, "angle_from_the_leaving_atom": 119}, {"atoms": "Ge2–O3", "group": "OH", "length_ang": 1.794, "bond_order": 0.76, "charge": -0.9, "hydrogen_bonds_accepted": 0, "angle_from_the_leaving_atom": 119}, {"atoms": "Ge2–F4", "group": "F", "length_ang": 1.8, "bond_order": 0.58, "charge": -0.61, "hydrogen_bonds_accepted": 0, "angle_from_the_leaving_atom": 110}, {"atoms": "Ge2–F6", "group": "F", "length_ang": 2.839, "bond_order": 0.05, "charge": -0.68, "hydrogen_bonds_accepted": 3, "angle_from_the_leaving_atom": 74}], "other_changing_bonds": [{"atoms": "F7–H16", "length_ang": 1.197, "bond_order": 0.36}, {"atoms": "O10–H16", "length_ang": 1.154, "bond_order": 0.48}]}, {"point": "intermediate 1", "what": "an adduct", "molecules": "GeSiH₅O₂F₂⁻ + HF + 3 H₂O", "free_energy_at_25_C_kJ_per_mol": {"ωB97M-V": 15.8, "PBE0-D3(BJ)": 16.2, "r²SCAN-D4": 4.3, "LC-ωPBE-D3(BJ)": 22.0, "ωB97M-V in C-PCM": 6.1}, "energy_without_thermal_terms_by_ωB97M-V_kJ_per_mol": -62.9, "centre": "Ge2", "centre's_charge": 1.38, "centre's_neighbours": [{"atoms": "Ge2–Si5", "group": "SiH₃, which leaves", "length_ang": 2.387, "bond_order": 0.91, "charge": 0.41}, {"atoms": "Ge2–O1", "group": "OH", "length_ang": 1.828, "bond_order": 0.69, "charge": -0.84, "hydrogen_bonds_accepted": 1, "angle_from_the_leaving_atom": 123}, {"atoms": "Ge2–O3", "group": "OH", "length_ang": 1.824, "bond_order": 0.7, "charge": -0.84, "hydrogen_bonds_accepted": 1, "angle_from_the_leaving_atom": 123}, {"atoms": "Ge2–F4", "group": "F", "length_ang": 1.87, "bond_order": 0.47, "charge": -0.66, "hydrogen_bonds_accepted": 0, "angle_from_the_leaving_atom": 98}, {"atoms": "Ge2–F6", "group": "F", "length_ang": 1.969, "bond_order": 0.38, "charge": -0.65, "hydrogen_bonds_accepted": 1, "angle_from_the_leaving_atom": 89}]}, {"point": "saddle 2", "what": "Between the two ends of its descents, Ge2–F6 forms and H17 moves from F6 to O1.", "unstable_mode_per_cm": "131i", "that_mode_mostly_changes": ["Ge2–F6", "F6–H17"], "free_energy_at_25_C_kJ_per_mol": {"ωB97M-V": 67.9, "PBE0-D3(BJ)": 77.5, "r²SCAN-D4": 58.3, "LC-ωPBE-D3(BJ)": 80.7, "ωB97M-V in C-PCM": 58.2}, "energy_without_thermal_terms_by_ωB97M-V_kJ_per_mol": -14.8, "centre": "Ge2", "centre's_charge": 1.39, "centre's_neighbours": [{"atoms": "Ge2–Si5", "group": "SiH₃, which leaves", "length_ang": 2.383, "bond_order": 0.9, "charge": 0.41}, {"atoms": "Ge2–O1", "group": "OH₂", "length_ang": 1.978, "bond_order": 0.46, "charge": -0.69, "hydrogen_bonds_accepted": 0, "angle_from_the_leaving_atom": 145}, {"atoms": "Ge2–O3", "group": "OH", "length_ang": 1.827, "bond_order": 0.69, "charge": -0.91, "hydrogen_bonds_accepted": 0, "angle_from_the_leaving_atom": 118}, {"atoms": "Ge2–F4", "group": "F", "length_ang": 1.89, "bond_order": 0.46, "charge": -0.67, "hydrogen_bonds_accepted": 0, "angle_from_the_leaving_atom": 95}, {"atoms": "Ge2–F6", "group": "F", "length_ang": 2.406, "bond_order": 0.16, "charge": -0.7, "hydrogen_bonds_accepted": 1, "angle_from_the_leaving_atom": 77}, {"atoms": "Ge2–F7", "group": "F", "length_ang": 1.879, "bond_order": 0.47, "charge": -0.66, "hydrogen_bonds_accepted": 0, "angle_from_the_leaving_atom": 94}], "other_changing_bonds": [{"atoms": "F6–H17", "length_ang": 1.705, "bond_order": 0.09}]}, {"point": "intermediate 2", "what": "an adduct", "molecules": "GeSiH₆O₂F₃⁻ + 3 H₂O", "free_energy_at_25_C_kJ_per_mol": {"ωB97M-V": 34.1, "PBE0-D3(BJ)": 44.0, "r²SCAN-D4": 25.9, "LC-ωPBE-D3(BJ)": 48.0, "ωB97M-V in C-PCM": 23.2}, "energy_without_thermal_terms_by_ωB97M-V_kJ_per_mol": -51.9, "centre": "Ge2", "centre's_charge": 1.42, "centre's_neighbours": [{"atoms": "Ge2–Si5", "group": "SiH₃, which leaves", "length_ang": 2.404, "bond_order": 0.89, "charge": 0.36}, {"atoms": "Ge2–O1", "group": "OH", "length_ang": 1.886, "bond_order": 0.6, "charge": -0.88, "hydrogen_bonds_accepted": 1, "angle_from_the_leaving_atom": 99}, {"atoms": "Ge2–O3", "group": "OH₂", "length_ang": 2.221, "bond_order": 0.28, "charge": -0.74, "hydrogen_bonds_accepted": 0, "angle_from_the_leaving_atom": 92}, {"atoms": "Ge2–F4", "group": "F", "length_ang": 1.834, "bond_order": 0.53, "charge": -0.63, "hydrogen_bonds_accepted": 0, "angle_from_the_leaving_atom": 169}, {"atoms": "Ge2–F6", "group": "F", "length_ang": 1.952, "bond_order": 0.4, "charge": -0.64, "hydrogen_bonds_accepted": 1, "angle_from_the_leaving_atom": 87}, {"atoms": "Ge2–F7", "group": "F", "length_ang": 1.858, "bond_order": 0.49, "charge": -0.65, "hydrogen_bonds_accepted": 0, "angle_from_the_leaving_atom": 97}]}, {"point": "saddle 3", "what": "Between the two ends of its descents, Ge2–Si5 breaks.", "unstable_mode_per_cm": "120i", "that_mode_mostly_changes": ["Ge2–Si5"], "free_energy_at_25_C_kJ_per_mol": {"ωB97M-V": 162.0, "PBE0-D3(BJ)": 163.6, "r²SCAN-D4": 149.3, "LC-ωPBE-D3(BJ)": 183.7, "ωB97M-V in C-PCM": 149.5}, "energy_without_thermal_terms_by_ωB97M-V_kJ_per_mol": 87.2, "centre": "Ge2", "centre's_charge": 1.84, "centre's_neighbours": [{"atoms": "Ge2–Si5", "group": "SiH₃, which leaves", "length_ang": 3.552, "bond_order": 0.1, "charge": -0.25}, {"atoms": "Ge2–O1", "group": "OH", "length_ang": 1.793, "bond_order": 0.73, "charge": -0.85, "hydrogen_bonds_accepted": 1, "angle_from_the_leaving_atom": 67}, {"atoms": "Ge2–O3", "group": "OH₂", "length_ang": 1.971, "bond_order": 0.45, "charge": -0.71, "hydrogen_bonds_accepted": 0, "angle_from_the_leaving_atom": 94}, {"atoms": "Ge2–F4", "group": "F", "length_ang": 1.773, "bond_order": 0.6, "charge": -0.59, "hydrogen_bonds_accepted": 0, "angle_from_the_leaving_atom": 175}, {"atoms": "Ge2–F6", "group": "F", "length_ang": 1.782, "bond_order": 0.6, "charge": -0.58, "hydrogen_bonds_accepted": 0, "angle_from_the_leaving_atom": 74}, {"atoms": "Ge2–F7", "group": "F", "length_ang": 1.816, "bond_order": 0.55, "charge": -0.62, "hydrogen_bonds_accepted": 0, "angle_from_the_leaving_atom": 88}]}, {"point": "intermediate 3", "what": "an intermediate with the bond broken and a new group on the centre", "molecules": "GeH₃O₂F₃ + SiH₃⁻ + 3 H₂O", "free_energy_at_25_C_kJ_per_mol": {"ωB97M-V": 145.9, "PBE0-D3(BJ)": 144.2, "r²SCAN-D4": 129.4, "LC-ωPBE-D3(BJ)": 163.8, "ωB97M-V in C-PCM": 136.4}, "energy_without_thermal_terms_by_ωB97M-V_kJ_per_mol": 69.2, "centre": "Ge2", "centre's_charge": 1.89, "centre's_neighbours": [{"atoms": "Ge2–Si5", "group": "SiH₃, which leaves", "length_ang": 6.119, "bond_order": 0, "charge": -0.27}, {"atoms": "Ge2–O1", "group": "OH", "length_ang": 1.761, "bond_order": 0.81, "charge": -0.89, "hydrogen_bonds_accepted": 0, "angle_from_the_leaving_atom": 50}, {"atoms": "Ge2–O3", "group": "OH₂", "length_ang": 1.954, "bond_order": 0.46, "charge": -0.71, "hydrogen_bonds_accepted": 0, "angle_from_the_leaving_atom": 55}, {"atoms": "Ge2–F4", "group": "F", "length_ang": 1.774, "bond_order": 0.6, "charge": -0.59, "hydrogen_bonds_accepted": 0, "angle_from_the_leaving_atom": 130}, {"atoms": "Ge2–F6", "group": "F", "length_ang": 1.775, "bond_order": 0.6, "charge": -0.59, "hydrogen_bonds_accepted": 0, "angle_from_the_leaving_atom": 88}, {"atoms": "Ge2–F7", "group": "F", "length_ang": 1.807, "bond_order": 0.56, "charge": -0.62, "hydrogen_bonds_accepted": 0, "angle_from_the_leaving_atom": 134}]}, {"point": "saddle 4", "what": "Between the two ends of its descents, H11 moves from O1 to O10 and H21 moves from O10 to Si5.", "unstable_mode_per_cm": "588i", "that_mode_mostly_changes": ["O1–H11", "O10–H11"], "free_energy_at_25_C_kJ_per_mol": {"ωB97M-V": 149.1, "PBE0-D3(BJ)": 145.1, "r²SCAN-D4": 127.5, "LC-ωPBE-D3(BJ)": 164.9, "ωB97M-V in C-PCM": 146.2}, "energy_without_thermal_terms_by_ωB97M-V_kJ_per_mol": 81.4, "centre": "Ge2", "centre's_charge": 1.87, "centre's_neighbours": [{"atoms": "Ge2–Si5", "group": "SiH₃, which leaves", "length_ang": 4.757, "bond_order": 0, "charge": -0.26}, {"atoms": "Ge2–O1", "group": "OH", "length_ang": 1.887, "bond_order": 0.56, "charge": -0.79, "hydrogen_bonds_accepted": 1, "angle_from_the_leaving_atom": 62}, {"atoms": "Ge2–O3", "group": "OH", "length_ang": 1.779, "bond_order": 0.77, "charge": -0.87, "hydrogen_bonds_accepted": 0, "angle_from_the_leaving_atom": 36}, {"atoms": "Ge2–F4", "group": "F", "length_ang": 1.816, "bond_order": 0.55, "charge": -0.62, "hydrogen_bonds_accepted": 0, "angle_from_the_leaving_atom": 128}, {"atoms": "Ge2–F6", "group": "F", "length_ang": 1.799, "bond_order": 0.56, "charge": -0.58, "hydrogen_bonds_accepted": 1, "angle_from_the_leaving_atom": 114}, {"atoms": "Ge2–F7", "group": "F", "length_ang": 1.786, "bond_order": 0.59, "charge": -0.59, "hydrogen_bonds_accepted": 0, "angle_from_the_leaving_atom": 114}], "other_changing_bonds": [{"atoms": "O1–H11", "length_ang": 1.245, "bond_order": 0.39}, {"atoms": "O10–H11", "length_ang": 1.178, "bond_order": 0.45}, {"atoms": "O10–H21", "length_ang": 1.023, "bond_order": 0.68}]}, {"point": "the products' complex", "molecules": "GeH₂O₂F₃⁻ + SiH₄ + 3 H₂O", "free_energy_at_25_C_kJ_per_mol": {"ωB97M-V": -21.6, "PBE0-D3(BJ)": -0.2, "r²SCAN-D4": -24.0, "LC-ωPBE-D3(BJ)": -8.1, "ωB97M-V in C-PCM": -31.2}, "energy_without_thermal_terms_by_ωB97M-V_kJ_per_mol": -92.2, "centre": "Ge2", "centre's_charge": 1.84, "centre's_neighbours": [{"atoms": "Ge2–Si5", "group": "SiH₄, which leaves", "length_ang": 4.178, "bond_order": 0, "charge": 0.57}, {"atoms": "Ge2–O1", "group": "OH", "length_ang": 1.773, "bond_order": 0.78, "charge": -0.89, "hydrogen_bonds_accepted": 0}, {"atoms": "Ge2–O3", "group": "OH", "length_ang": 1.793, "bond_order": 0.74, "charge": -0.89, "hydrogen_bonds_accepted": 0}, {"atoms": "Ge2–F4", "group": "F", "length_ang": 1.787, "bond_order": 0.58, "charge": -0.6, "hydrogen_bonds_accepted": 0}, {"atoms": "Ge2–F6", "group": "F", "length_ang": 1.841, "bond_order": 0.51, "charge": -0.65, "hydrogen_bonds_accepted": 0}, {"atoms": "Ge2–F7", "group": "F", "length_ang": 1.866, "bond_order": 0.47, "charge": -0.61, "hydrogen_bonds_accepted": 1}]}], "barrier": {"at_25_C_kJ_per_mol": {"ωB97M-V": 162.0, "PBE0-D3(BJ)": 163.6, "r²SCAN-D4": 149.3, "LC-ωPBE-D3(BJ)": 183.7, "ωB97M-V in C-PCM": 149.5}, "range_over_the_methods_kJ_per_mol": 34.4, "that_range_as_percent_of_ωB97M-V's_barrier": 21, "by_ωB97M-V_it_runs": "from the separate reactants to saddle 3", "its_parts_by_ωB97M-V_kJ_per_mol": {"energy_in_a_vacuum": 31.0, "the_continuum": 56.1, "zero_point_energy": 11.3, "thermal_enthalpy": -6.5, "minus_T_times_entropy": 70.1}, "the_same_rise_by_the_structures'_B3LYP-D4_kJ_per_mol": 194.8}, "rates": [{"celsius": 25, "barrier_by_ωB97M-V_kJ_per_mol": 162.0, "log10_of_the_rate_per_second_with_1_mol_per_L_of_etchant": {"ωB97M-V": -15.6, "PBE0-D3(BJ)": -15.9, "r²SCAN-D4": -13.4, "LC-ωPBE-D3(BJ)": -19.4, "ωB97M-V in C-PCM": -13.4}, "log10_of_the_dilute_rate_constant_from_the_separate_reactants_by_ωB97M-V_L_per_mol_s": -15.6}, {"celsius": 80, "barrier_by_ωB97M-V_kJ_per_mol": 174.2, "log10_of_the_rate_per_second_with_1_mol_per_L_of_etchant": {"ωB97M-V": -12.9, "PBE0-D3(BJ)": -13.1, "r²SCAN-D4": -11.0, "LC-ωPBE-D3(BJ)": -16.1, "ωB97M-V in C-PCM": -11.1}}], "another_path": {"mechanism": "associative: the centre takes a new group, and the bond breaks afterwards", "points": ["the reactants' complex", "saddle 1", "intermediate 1", "saddle 2", "intermediate 2", {"point": "saddle 5", "what": "Between the two ends of its descents, Ge2–Si5 breaks, H17 moves from O1 to O10 and H22 moves from O10 to Si5.", "unstable_mode_per_cm": "127i", "that_mode_mostly_changes": ["Ge2–Si5", "Si5–H22"], "free_energy_at_25_C_kJ_per_mol": {"ωB97M-V": 168.7, "PBE0-D3(BJ)": 166.6, "r²SCAN-D4": 144.7, "LC-ωPBE-D3(BJ)": 185.8, "ωB97M-V in C-PCM": 157.2}, "energy_without_thermal_terms_by_ωB97M-V_kJ_per_mol": 90.4, "centre": "Ge2", "centre's_charge": 1.8, "centre's_neighbours": [{"atoms": "Ge2–Si5", "group": "SiH₃, which leaves", "length_ang": 3.409, "bond_order": 0.14, "charge": -0.18}, {"atoms": "Ge2–O1", "group": "OH", "length_ang": 1.858, "bond_order": 0.62, "charge": -0.83, "hydrogen_bonds_accepted": 1, "angle_from_the_leaving_atom": 97}, {"atoms": "Ge2–O3", "group": "OH", "length_ang": 1.823, "bond_order": 0.67, "charge": -0.84, "hydrogen_bonds_accepted": 1, "angle_from_the_leaving_atom": 83}, {"atoms": "Ge2–F4", "group": "F", "length_ang": 1.792, "bond_order": 0.57, "charge": -0.61, "hydrogen_bonds_accepted": 0, "angle_from_the_leaving_atom": 164}, {"atoms": "Ge2–F6", "group": "F", "length_ang": 1.817, "bond_order": 0.55, "charge": -0.61, "hydrogen_bonds_accepted": 0, "angle_from_the_leaving_atom": 79}, {"atoms": "Ge2–F7", "group": "F", "length_ang": 1.822, "bond_order": 0.54, "charge": -0.61, "hydrogen_bonds_accepted": 0, "angle_from_the_leaving_atom": 70}], "other_changing_bonds": [{"atoms": "O1–H17", "length_ang": 1.528, "bond_order": 0.18}, {"atoms": "Si5–H22", "length_ang": 2.138, "bond_order": 0.26}, {"atoms": "O10–H17", "length_ang": 1.03, "bond_order": 0.64}, {"atoms": "O10–H22", "length_ang": 1.058, "bond_order": 0.61}]}, "the products' complex"], "barrier_at_25_C_kJ_per_mol": {"ωB97M-V": 168.7, "PBE0-D3(BJ)": 166.6, "r²SCAN-D4": 144.7, "LC-ωPBE-D3(BJ)": 185.8, "ωB97M-V in C-PCM": 157.2}}, "net_reaction": {"about": "That bond's reaction with the neutral reagent, between separate molecules in the continuum with no explicit water, each at 1 mol/L but for water, which is pure. Against eight measured equilibria, ωB97M-V's net reactions are 28 kJ/mol (109%) too favourable for the four in which HF replaces a borate's OH, and 6 (47%) off on average for the rest. Against the NBS tables (Wagman et al., J. Phys. Chem. Ref. Data 11, Suppl. 2, 1982), ωB97M-V in SMD hydrates a lone HF 14 kJ/mol (43%) too weakly, and a water 4 kJ/mol (16%) too strongly, which by itself makes the side with HF too high.", "smiles": "F + [OH][Ge]([OH])([F])[SiH3] >> [OH][Ge]([OH])([F])[F] + [SiH4]", "free_energy_at_25_C_kJ_per_mol": {"ωB97M-V": -35.5, "PBE0-D3(BJ)": -22.2, "r²SCAN-D4": -36.5, "LC-ωPBE-D3(BJ)": -30.2, "CCSD(T)": -29.1, "ωB97M-V in C-PCM": -35.2}, "energy_without_thermal_terms_by_ωB97M-V_kJ_per_mol": -26.2}, "other_saddles_or_held_points": {"about": "These are the structures' own B3LYP-D4 energies, with no thermal terms, above the reactants' complex. None is on the paths above.", "list": [{"between": ["intermediate 1", "an adduct"], "is_a_saddle": true, "energy_kJ_per_mol": 46.7, "changing_bonds_ang": ["Ge–F 2.25", "F–H 1.29", "O–H 1.09"]}, {"between": ["the products' complex", "an intermediate with the bond broken and a new group on the centre"], "is_a_saddle": true, "energy_kJ_per_mol": 160.1, "changing_bonds_ang": ["Si–H 2.14", "O–H 1.19", "O–H 1.06", "O–H 1.23"]}, {"between": ["an intermediate with the bond broken and a new group on the centre", "an adduct"], "is_a_saddle": true, "energy_kJ_per_mol": 174.4, "changing_bonds_ang": ["Ge–Si 3.46"]}]}, "starts_in_the_search": 7220, "doubts": ["Some of these results are doubtful; see the notes after them."], "series": ["Ge–SiH₃, with OH or F on the centre, in which what changes is the number of F groups on the centre", "Ge(OH)₂F–SiH₃ with each etchant"], "structures_ang": {"the separate cluster": ["O 2.131 -0.605 -0.265", "Ge 0.575 0.256 -0.428", "O 1.147 1.914 -0.097", "F 0.268 0.257 -2.200", "Si -1.381 -0.589 0.675", "H 2.027 -1.571 -0.254", "H 0.423 2.560 -0.043", "H -1.614 -1.950 0.143", "H -1.088 -0.604 2.125", "H -2.489 0.333 0.343"], "the reactants' complex": ["O 2.394 -0.804 -0.356", "Ge 1.021 -1.048 0.758", "O 0.515 0.583 1.298", "F 1.988 -1.611 2.174", "Si -0.625 -2.730 0.325", "F -0.684 -0.509 -1.556", "F -2.567 0.640 -0.955", "O 1.182 2.747 -0.247", "O -2.149 0.816 1.675", "O 1.458 0.898 -2.323", "H 2.158 -0.214 -1.116", "H -1.658 0.087 -1.254", "H -1.971 -2.134 0.429", "H -0.448 -3.760 1.379", "H -0.357 -3.322 -1.002", "H -2.408 0.808 0.722", "H 0.971 1.995 0.360", "H 2.015 3.111 0.087", "H -2.386 1.698 1.997", "H -0.461 0.657 1.485", "H 1.412 1.659 -1.700", "H 0.600 0.434 -2.181"], "saddle 1": ["O -0.735 0.758 2.868", "Ge -1.898 0.448 1.551", "O -2.440 -1.258 1.669", "F -3.373 1.205 2.251", "Si -1.471 1.374 -0.613", "F -0.271 -1.446 0.201", "F 1.665 1.413 2.002", "O 0.245 -1.543 -2.355", "O 2.497 -0.049 -1.942", "O 1.976 -0.481 0.645", "H 0.159 1.048 2.546", "H -1.758 -1.743 1.152", "H -2.097 2.717 -0.651", "H -2.100 0.484 -1.612", "H -0.011 1.478 -0.805", "H 1.844 0.466 1.292", "H -0.007 -1.577 -1.391", "H 0.444 -2.458 -2.601", "H 2.320 0.860 -2.226", "H 1.696 -0.568 -2.214", "H 1.048 -0.899 0.513", "H 2.266 -0.228 -0.279"], "intermediate 1": ["O 1.348 -0.117 0.843", "Ge -0.304 -0.896 0.923", "O -1.572 -0.032 -0.065", "F -0.719 0.239 2.350", "Si -0.702 -2.981 2.015", "F 0.183 -1.891 -0.706", "F 1.803 1.987 -2.412", "O 1.256 2.396 -0.127", "O 0.723 -0.531 -3.007", "O -1.424 2.678 -0.146", "H 1.883 -0.580 0.178", "H -1.587 -0.392 -0.966", "H -1.140 -2.776 3.417", "H -1.753 -3.705 1.258", "H 0.559 -3.761 1.989", "H 1.564 2.185 -1.405", "H 0.283 2.607 -0.097", "H 1.322 1.498 0.300", "H 1.096 0.337 -2.759", "H 0.552 -0.994 -2.159", "H -1.559 1.697 -0.093", "H -1.811 3.033 0.669"], "saddle 2": ["O -1.128 -1.289 -0.345", "Ge 0.083 -1.169 1.214", "O 0.860 -2.814 1.043", "F -1.402 -1.884 2.139", "Si 0.801 0.209 3.021", "F -1.243 0.818 0.923", "F 1.329 -0.460 -0.002", "O -0.051 -1.179 -2.696", "O 0.699 1.412 -2.841", "O -0.006 2.573 -0.487", "H -0.671 -1.257 -1.260", "H 0.343 -3.468 1.537", "H 1.848 -0.501 3.807", "H -0.337 0.510 3.921", "H 1.382 1.468 2.497", "H -0.724 -1.352 -3.372", "H -1.567 -0.409 -0.216", "H 0.408 1.862 -2.003", "H 0.204 -0.223 -2.813", "H 0.282 1.914 -3.557", "H -0.505 1.912 0.079", "H -0.605 3.327 -0.591"], "intermediate 2": ["O -0.303 0.786 1.993", "Ge 0.096 -0.877 1.197", "O -1.305 -0.334 -0.438", "F -1.452 -1.556 1.909", "Si 2.002 -0.209 -0.107", "F 0.209 -2.614 0.313", "F 1.039 -1.538 2.656", "O -0.076 3.121 0.722", "O -1.194 -2.653 -1.922", "O -0.628 1.966 -1.667", "H -1.119 0.735 2.514", "H -1.385 -1.068 -1.094", "H 1.713 -0.324 -1.559", "H 2.416 1.191 0.179", "H 3.144 -1.106 0.215", "H 0.840 3.416 0.836", "H -0.357 2.473 -0.857", "H -0.652 -2.848 -1.120", "H -1.039 0.479 -0.949", "H -1.981 -3.213 -1.840", "H -0.139 2.265 1.232", "H 0.171 1.907 -2.213"], "saddle 3": ["O -0.240 -1.398 0.708", "Ge 0.963 -1.224 -0.610", "O 1.300 0.685 -0.255", "F 2.567 -1.531 0.079", "Si -2.378 -0.683 -1.687", "F 1.061 -0.711 -2.314", "F 0.818 -2.938 -1.191", "O 0.219 -0.627 3.284", "O -0.425 2.338 -1.320", "O 1.720 1.354 2.222", "H -1.104 -1.210 0.233", "H 0.638 1.327 -0.670", "H -2.361 -1.438 -3.006", "H -2.392 0.729 -2.283", "H -3.871 -0.771 -1.406", "H 0.729 -1.329 3.717", "H 0.020 -0.972 2.379", "H -1.145 1.769 -1.663", "H -0.066 2.786 -2.103", "H 1.319 2.210 2.438", "H 1.434 0.953 0.717", "H 1.196 0.680 2.732"], "intermediate 3": ["O 1.237 -1.849 0.389", "Ge 2.666 -0.865 0.085", "O 1.769 0.870 0.147", "F 3.635 -0.260 1.443", "Si -3.190 0.155 -1.368", "F 3.109 -0.401 -1.571", "F 3.749 -2.305 -0.047", "O -1.091 -0.637 1.127", "O -0.007 1.233 -1.691", "O 0.380 1.322 2.296", "H 0.417 -1.343 0.622", "H 1.068 1.000 -0.586", "H -4.214 -0.788 -0.748", "H -3.344 -0.300 -2.814", "H -4.070 1.396 -1.442", "H -1.621 -0.320 0.337", "H -1.678 -1.248 1.599", "H 0.248 0.788 -2.515", "H -0.895 0.838 -1.454", "H -0.268 0.618 2.045", "H 1.308 1.082 1.028", "H 0.793 1.015 3.118"], "saddle 4": ["O -1.488 -0.366 -0.527", "Ge -1.060 1.193 -1.499", "O 0.671 1.260 -1.096", "F -0.937 2.720 -2.476", "Si 2.437 -1.097 0.772", "F -2.209 2.058 -0.420", "F -1.615 0.365 -2.982", "O -0.118 -2.468 -1.516", "O -1.116 2.296 2.176", "O -0.602 -0.285 1.724", "H -1.084 -0.337 0.651", "H 0.947 0.569 -0.449", "H 2.381 -2.272 -0.209", "H 3.094 -1.841 1.922", "H 3.678 -0.430 0.202", "H 0.731 -2.411 -1.036", "H -0.333 2.869 2.164", "H -1.538 2.430 1.305", "H -0.476 -3.339 -1.284", "H -1.048 -1.167 -0.925", "H 0.388 -0.422 1.507", "H -0.705 0.676 1.995"], "the products' complex": ["O -0.465 1.899 0.379", "Ge 0.988 2.037 -0.628", "O 2.434 0.981 -0.527", "F 0.994 3.315 -1.876", "Si 0.266 -0.671 2.471", "F 1.720 3.240 0.558", "F 0.319 0.882 -1.933", "O 0.677 -1.783 -1.832", "O -1.748 -2.311 -0.671", "O -2.540 0.294 -0.358", "H -1.186 -0.382 2.515", "H -1.611 -2.738 0.188", "H 1.037 0.522 2.894", "H 0.560 -1.787 3.408", "H 0.666 -1.076 1.105", "H 0.609 -0.803 -1.868", "H 1.414 -1.955 -1.225", "H -0.840 -2.196 -1.050", "H -1.153 1.285 0.015", "H -2.923 0.546 -1.212", "H 3.060 1.355 0.114", "H -2.278 -0.655 -0.468"], "saddle 5": ["O -0.871 -1.126 1.264", "Ge 0.735 -0.383 1.830", "O 1.441 -0.801 0.202", "F 1.297 -1.752 2.840", "Si 0.309 2.681 0.397", "F -0.157 0.488 3.152", "F 2.169 0.679 2.198", "O -1.078 -0.442 -2.810", "O 0.617 -2.312 -1.876", "O -1.782 0.441 -0.510", "H -1.507 -1.125 1.999", "H 0.917 -1.809 -1.076", "H -0.325 3.823 -0.384", "H 0.474 3.373 1.732", "H 1.721 2.781 -0.140", "H -0.482 -1.200 -2.554", "H -1.524 -0.303 0.155", "H -1.817 -0.839 -3.298", "H 2.299 -0.366 0.080", "H 0.164 -3.095 -1.527", "H -1.523 0.110 -1.452", "H -1.078 1.176 -0.220"]}, "notes_on_the_results": {"doubts": ["The structures' own method gives a barrier 33 kJ/mol higher, so ωB97M-V's own saddle may lie elsewhere."]}, "run_times": ["search by a learned potential (OrbMol-v2) plus a model of solvation, 2 runs (12 to 22 atoms): 333 to 1,102 s each on 16 vCPUs (AMD EPYC).", "convergence of saddles, with the descents to their ends, by B3LYP-D4 in C-PCM water, in PySCF, 8 runs (22 atoms): 324 to 671 s each on 8 vCPUs (AMD EPYC, Intel Xeon).", "relaxation of the lowest candidates by B3LYP-D4 in C-PCM water, in PySCF, 5 runs (22 atoms): 281 to 366 s each on 8 vCPUs (AMD EPYC, Intel Xeon).", "vibrations by B3LYP-D4 in C-PCM water, in PySCF, 10 runs (22 atoms): 395 to 773 s each on 16 vCPUs (AMD EPYC, Intel Xeon).", "def2-TZVPD single points in PySCF, in four functionals in SMD water, and in ωB97M-V also in C-PCM and a vacuum, 16 runs (2 to 22 atoms): 11 to 1,325 s each on 4 vCPUs (AMD EPYC, Intel Xeon).", "search by a learned potential (OrbMol-v2) plus a model of solvation, 4 runs (2 to 10 atoms): 11 to 128 s each on 4 vCPUs (AMD EPYC).", "relaxation of the lowest candidates by B3LYP-D4 in C-PCM water, in PySCF, 5 runs (2 to 12 atoms): 12 to 106 s each on 4 vCPUs (AMD EPYC, Intel Xeon).", "vibrations by B3LYP-D4 in C-PCM water, in PySCF, 5 runs (2 to 12 atoms): 7 to 189 s each on 4 vCPUs (AMD EPYC)."]}